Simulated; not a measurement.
{"formula": "Pr2MoB2O9", "space_group": "P-1", "property": "point defect", "of": {"defect": "Nb on Mo's site"}, "method": {"name": "r²SCAN supercell at one k-point, searched from several starting structures in PBEsol, relaxed in VASP, given its energies by single points in our DFT code, corrected for its size, and set against HSE06's band edges", "program": "VASP 6.6.1 for the supercells' structures, with our DFT code for their energies, our DFT code for the band edges and the permittivity, and pydefect 0.10.1 for the correction", "known_error": "Twenty-four acceptors' levels were 0.26 eV from measured ones on average, and mostly too deep; formation energies were 0.5 eV off for Schottky and Frenkel pairs, nearly all in halides, and a like calculation of neutral oxygen vacancies was 0.8 eV off. All those tests but the oxygen vacancies' had VASP's energies for the supercells, and not our DFT code's. The cells weren't relaxed again in our DFT code, which would usually change the energies only slightly."}, "notes": ["Charges from +3 to −1 were calculated, in a supercell of 84 atoms whose images lie 10.0 Å apart. There, at one mean-value k-point, away from Γ, VASP relaxed 16 defect structures with PBEsol, and then, with r²SCAN, the best at each charge that the defect held. A relaxation stops, often at its first step in the second functional, once it is predicted to gain under 4 meV more in the first or 8 meV in the second, and that gain is counted. One that runs out of steps may have up to 50 meV left. The size correction (after Kumagai and Oba) uses a static permittivity of 9.6 to 11.4 by axis.", "Aligned by the mean electrostatic potential, HSE06's valence-band top lies 0.80 eV below r²SCAN's, and its conduction-band bottom 0.35 eV above r²SCAN's, whose gap is 3.58 eV with the supercell's settings. The 4f electrons of Pr are held in the core, so any band edge, level or trapping that they would bring is left out. Unless it is said below, a deep level stays put while those edges move, so its depth changes by that edge's shift.", "The competing phases have Pr only as trivalent, so a real phase with another valence could raise the defect's least cost.", "The remaining notes are on the crystal's structure and ground state.", "Pr is calculated as trivalent, with its 4f electrons held in the core, so their moment and levels are left out. Its PAW file is pslibrary's, regenerated with an added f projector that was set by agreement with VASP.", "Pr's filled 4f level can really lie above the anions' bands, and narrow the gap greatly.", "The gap in r²SCAN is usually too narrow, unless a real 4f level lies inside it."], "caution": "Some of these results are doubtful; see the notes after them.", "values": {"host_band_gap_eV": 4.73, "stable_charges": [2, 1, -1], "transition_levels": [{"charges": "+2/+1", "above_valence_band_eV": 1.03, "below_conduction_band_eV": 3.71}, {"charges": "+1/-1", "above_valence_band_eV": 1.31, "below_conduction_band_eV": 3.42}], "formation_energy_with_fermi_level_at_valence_band_top_eV": {"+2": -0.14, "+1": null, "0": 2.46, "-1": 3.51}, "formation_energy_with_fermi_level_in_mid_gap_eV": 1.14, "growth_for_these_energies": {"favours_the_defect": "most", "chemical_potentials_from_elements_at_0_K_eV": {"Nb": -7.72, "Mo": -5.47}, "in_equilibrium_with": ["O₂ gas at 1000 K and 1 bar", "solid Pr₂B₄O₉ (structure by analogy)", "solid PrNbO₄ from the Materials Project"]}, "unpaired_electrons": {"+2": 1, "+1": null, "-1": 0}}, "structure": {"cell": {"a": 5.311, "b": 7.036, "c": 10.633, "alpha": 74.89, "beta": 76.24, "gamma": 73.38}, "sites": [["Pr", "2i", 0.1304, 0.4204, 0.3145], ["Pr", "2i", 0.3449, 0.2948, 0.9519], ["Mo", "2i", 0.4666, 0.7905, 0.4193], ["B", "2i", 0.0425, 0.9114, 0.1369], ["B", "2i", 0.2386, 0.7483, 0.8443], ["O", "2i", 0.0248, 0.7182, 0.1448], ["O", "2i", 0.0471, 0.6444, 0.8599], ["O", "2i", 0.1904, 0.9569, 0.8151], ["O", "2i", 0.1925, 0.3165, 0.5567], ["O", "2i", 0.2663, 0.9754, 0.0765], ["O", "2i", 0.2677, 0.7093, 0.5697], ["O", "2i", 0.3595, 0.0552, 0.378], ["O", "2i", 0.4211, 0.6729, 0.2993], ["O", "2i", 0.4897, 0.6366, 0.8656]], "relaxed_in": "r²SCAN", "starting_structure": "a measured one from the Crystallography Open Database"}, "ground_state": {"method": "r²SCAN", "program": "our DFT code", "energy_above_hull_meV_per_atom": 0, "magnetic_order_without_4f_moments": "none"}, "notes_on_the_results": {"notes": ["The formation energies and levels are from single points in our DFT code with r²SCAN, at the same k-point, on the structures that VASP relaxed: the perfect cell's and the defect's at charges of +3, +2, +1, 0 and −1. The elements' energies are our DFT code's too, as the chemical potentials are. The structures, the spins, the orbitals that decide which states count and the relaxation that follows a capture are VASP's. So are r²SCAN's own gap and band edges above, and the energy by which the perfect crystal traps a carrier, which therefore compares only roughly with the energies here. Our DFT code holds the 4f electrons of Pr in the core too, with an f projector that was set by agreement with VASP.", "The level (+1/−1) takes more than one electron at once (negative U), and there the charge 0 lies 0.26 eV higher.", "At a charge of −1, it has 4 O at 1.85 to 1.92 Å, where Mo had 4 O at 1.75 to 1.80 Å. At a charge of +1, it has 5 O at 1.85 to 2.25 Å, where Mo had 4 O at 1.75 to 1.80 Å, and lies 1.0 Å off the site, and one O atom has moved 1.5 Å off its site, and two O have formed a bond of 1.48 Å. At a charge of +2, with one unpaired electron and 91% of the atoms' spin on two O, it has 5 O at 1.81 to 2.20 Å, where Mo had 4 O at 1.75 to 1.80 Å, and lies 1.1 Å off the site, and one O atom has moved 1.4 Å off its site, and two O have formed a bond of 1.33 Å.", "The following capture's numbers are only for information, and aren't settled, since its level may in truth be shallow. At a charge of 0 the defect can capture an electron from the conduction-band bottom, which frees 3.69 eV. The atoms then move, by 3.1 amu^½ Å in mass-weighted distance, and give 1.08 eV to phonons, so the emission peaks at 2.60 eV. Of that relaxation, 0.34 eV is the correction for the cell's size, mostly for the ions' polarisation beyond it. The motion and its forces are only those within the cell. By the forces that set off that motion, the phonons' mean energy is 64 meV, and so the Huang–Rhys factor is 17. That makes the band 0.62 eV wide at half its height in the cold, and 0.68 eV at 300 K. The two states' parabolas cross 1.6 eV up, which is the classical barrier to capture without light. Any error in HSE06's gap passes into these energies. This capture is at the level (0/−1), 1.05 eV above the valence-band top and 3.69 eV below the conduction-band bottom. That isn't among the levels above, since the state at a charge of 0 misses being stable by 0.26 eV where it comes nearest. In that state, with one unpaired electron and 63% of the atoms' spin on one O, it has 4 O at 1.82 to 1.99 Å, where Mo had 4 O at 1.75 to 1.80 Å.", "At a charge of −1 at least one starting structure didn't settle, or rearranged the whole cell, and is left out. Where Nb has a partly filled d or f shell, its levels are less sure, since r²SCAN misplaces such a shell. A real Pr ion may take a hole itself, and turn tetravalent, so a state or level that has holes on other atoms may not be real.", "O₂ is taken as no richer than at 1000 K and 1 bar, and all else is at 0 K. With the Fermi level near enough to the valence-band top, or less than 1.23 eV below the conduction-band bottom, its energy is below zero, so it would form until it had pushed the Fermi level back.", "By this method, the last hole at a charge of +2 is bound hardly more deeply, if at all, than one that traps itself in the perfect crystal, which gains 0.88 eV with its self-interaction avoided. So it may belong or pass to the host, and that charge may not be stable. This Nb has no valence electron left to give once the defect's charge is −1, so at +1 the further holes are on the host's atoms. Only the nearest neighbours are listed, so longer bonds may be left out. In such a compound of Mo, HSE06's gap may be too wide as well as too narrow, and the levels' depths err with it. The edges' error also passes into the formation energies of charged states, and of those with a shallow or localised carrier.", "With two or more holes, this defect may have a lower structure than the search found, since two O atoms can then bond, and not every pair was tried. So the values that this is likeliest to change aren't given, and the others are for the structures that were found."]}, "run_times": {"this_property": ["Our DFT code, r²SCAN single point (28 atoms, 24 k-points): 22 s on 4 vCPUs (AMD EPYC).", "Our DFT code, HSE06 single point with band energies (28 atoms, 18 k-points, bands at 5 k-points): 2.9 min on 16 vCPUs (AMD EPYC).", "Our DFT code, r²SCAN single point with band energies (28 atoms, 64 k-points, bands at 4 k-points): 13 s on 16 vCPUs (AMD EPYC).", "Our DFT code, r²SCAN DFPT Γ-point phonons, permittivity and Born charges with their ground state (28 atoms, 24 k-points): 31 min on 16 vCPUs (AMD EPYC).", "pydefect, finite-size charge corrections, 18 runs: 2 to 3 s each on 4 vCPUs (AMD EPYC), summing to 48 s.", "Our DFT code, r²SCAN single point, 6 runs (84 atoms, 1 k-point): from 11 s to 61 s (spin-polarised, charged cell) on 16 vCPUs (Intel Xeon), summing to 3.1 min.", "Its runs, timed or not, include those on the perfect crystal, and any on an element, but not those behind its hull of competing phases."]}}